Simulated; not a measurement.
{"property": "formation energy and charge levels of a defect in a 2D semiconductor or insulator", "host": "monolayer InSe (GaSe type)", "formula": "InSe", "defect": "an adatom of Na", "symbol": "Na_ad", "series": ["Adatoms on monolayer InSe, with what is put in changing", "Monolayers with Na as an adatom, with the host changing"], "method": "Plane-wave PAW DFT in our DFT code, on a free-standing monolayer that repeats only in its plane, with no symmetry and no vibrations. r²SCAN+rVV10 made 96 rough relaxations in a cell of 36 sites at one k-point, from different sites, remade bonds, random moves and net spins, and from the lowest neutral shapes among 120 relaxations in the learned potential PET-MAD and in another. r²SCAN+rVV10 relaxed the lowest few at each charge in the main cell of 144 sites at Γ, and HSE06, which has no dispersion here, relaxed the lowest few of those, and each charge's shape at the next. r²SCAN+rVV10 also tried HSE06's lowest. rev-vdW-DF2 relaxed only r²SCAN+rVV10's lowest, or failing that HSE06's. Each of these three functionals has its own lattice, which is held. Forces were brought under 0.025 eV/Å. The charges from −2 to +2 were tried. The screened hybrid is a single point on HSE06's structure. It is r²SCAN with a share of exact exchange that follows the sheet's calculated screening, from 14% at short range to 100% at long range. Spin–orbit coupling is only in the values that name it, which are single points with any moment along the normal. Each listed charge's lowest state in the main cell was tested by our DFT code's search for lower electronic states. A charged cell is corrected to a lone defect by our own form of the dielectric-slab correction (after Komsa and others, Phys. Rev. X 4, 031044), with r²SCAN+rVV10's static polarisabilities and the far atoms' potentials.", "lab_check_and_known_error": "This kind missed its lab check for levels, sites and ionisation energies, and passed it for the type of doping. The levels were measured by tunnelling in Mo and W dichalcogenides on substrates, while these sheets are free, and are themselves uncertain by 0.1 to 0.35 eV. With spin–orbit shifts added, HSE06's one-electron levels missed 21 measured depths by 0.30 eV on average (14% of the gap, against a mark of 10%), mostly by being shallower, and ordered 87% of clearly different pairs rightly. Its charge transition levels missed 12 by 0.29 eV (15%), the screened hybrid's by 0.27 (14%), and both ordered only 55% rightly. HSE06 had the measured type of doping in 24 of 26 cases, and the site, shape or spin in 10 of 14, some of them measured on thicker crystals, and two hosts' ionisation energies missed by 3% on average. Before doubtful measurements were set aside those were 25 of 29, 10 of 15 and, for three hosts, 6%. No formation energy was checked against a measurement. In r²SCAN+rVV10, and mostly in Mo and W dichalcogenides, a cell about twice as large moved formation energies and levels by 0.02 eV on average (under 1% of the mean energy or gap), though a shallow carrier's can move by 0.2. In that functional VASP repeated 49 formation energies to 0.02 eV on average (0.7% of their mean size), and 99 levels to under 0.01 eV (0.3% of the gap). In 59 cases from across this kind, a search with three times the starts found an HSE06 state that was over 0.1 eV lower (4% of a typical gap) at 10 of 195 charges, by up to 0.85 eV, though at none in a Mo or W dichalcogenide.", "definitions": "A defect counts as named while its guests stay near their sites and no other atom leaves its own by most of a bond. Other defects of the same atoms, such as swaps, weren't searched in full. Charge transition levels are thermodynamic, between the lowest shapes and spins found at each charge, and include the weakly screened energy of charging a sheet in vacuum. Of the band gaps, only the screened hybrid's and G₀W₀'s have that energy too, so a level just beyond another method's edge (a negative depth) can be inside a free sheet's gap. The screened hybrid's depths can be a few tenths of an eV too large, as its gap is mostly wider than G₀W₀'s and lacks spin–orbit coupling. A substrate or a dielectric would narrow the gap, and make donors and acceptors shallower. A carrier spreads over the cell if its mean weight on the outer half of the atoms is over 60% of that on all. A charge that is only such a carrier isn't counted, and a method that doesn't hold a charge has no value for its levels. A defect that is positive at mid-gap acts as a donor, and one that is negative as an acceptor, while a neutral one may still be a deep trap. There two charges are given where a level lies within 0.1 eV, and a neutral defect's spread carrier counts as given up. The screening length is 2π times the in-plane polarisability. One-electron levels are Kohn–Sham eigenvalues above that method's valence band, aligned by the far atoms with no charge correction. They're among the ten bands on either side of the last filled one, less those that spread over the cell. Without spin or spin–orbit coupling each holds two electrons. HSE06's solid reservoirs have r²SCAN+rVV10's cells, which are scaled to its own minimum unless they hold layers, chains or molecules. In a limit that is rich in one of the host's elements, the monolayer sets the other's, and no further compound is considered. A method in which the monolayer is unstable against its elements has no such limits. Heights count from the bent sheet, and nearest atoms are in Å from the defect's middle, with z along the normal. Moments are Hirshfeld's. A small v is a vacancy.", "notes": ["At the charge +2, r²SCAN+rVV10 didn't hold a further hole at the defect.", "At the charge -2, r²SCAN+rVV10 didn't hold a further electron at the defect.", "In the screened hybrid the charge -1 is stable over less than 0.15 eV, which is within the method's error."], "host_values": {"lattice_constants_Å": {"HSE06": [4.039], "r²SCAN+rVV10": [4.007], "rev-vdW-DF2": [4.049]}, "bonds_in_HSE06_Å": {"In–Se": [2.65], "In–In": [2.8]}, "band_gap_eV": {"HSE06": 2.27, "screened hybrid": 3.18, "r²SCAN+rVV10": 2.07, "rev-vdW-DF2": 1.46, "r²SCAN+rVV10 with spin–orbit coupling": 2.05, "G₀W₀ from r²SCAN, on HSE06's structure": 3.02}, "valence_band_from_the_vacuum_eV": {"HSE06": -6.43, "screened hybrid": -6.95, "r²SCAN+rVV10": -6.27, "rev-vdW-DF2": -6.16, "r²SCAN+rVV10 with spin–orbit coupling": -6.24}, "static_screening_length_in_r²SCAN+rVV10_Å": 40.1, "carriers_trapped_by_the_perfect_sheet": {"about": "In the same cells and methods, the sheet with no defect was searched for a pair of holes or of electrons that traps itself, from joined atoms and broken bonds, and in HSE06 for a single carrier, from a few distortions. A positive depth means that they are lower trapped than in the band, and a negative one that the state is metastable. No barrier to trapping was calculated, and none of this was checked against a measurement.", "states": [{"carriers": "a hole", "structure_in_HSE06": "No bond is made or broken. The largest moment is 0.09 μB, on Se.", "transition": "(+1/0)", "above_the_valence_band_eV": {"HSE06": -0.24, "screened hybrid": 0.2}}, {"carriers": "two holes", "structure_in_HSE06": "One In lies 1.09 Å outwards from a site of In, with 3 Se at 2.52 Å. One In lies 1.09 Å outwards from a site of In, with 3 Se at 2.52 Å. Those two sites are 2.80 Å apart, one above the other.", "transition": "(+2/0)", "above_the_valence_band_eV": {"HSE06": -0.41, "screened hybrid": -0.05, "r²SCAN+rVV10": -0.74}}]}, "formation_energy_eV_per_formula_unit": {"HSE06": -1.29, "r²SCAN+rVV10": -1.2, "rev-vdW-DF2": -0.89}}, "formation_energy_when_neutral_eV": {"caution": "Some of these results are doubtful; see the notes after them.", "from bcc Na": {"HSE06": -0.27, "r²SCAN+rVV10": -0.39, "rev-vdW-DF2": -0.7}, "notes_on_the_results": {"caution": ["A carrier spreads over the cell, so this value depends on the cell's size. In r²SCAN+rVV10 it moves by +0.32 eV from Γ to the zone's boundary."]}}, "energy_released_as_the_free_neutral_atom_joins_the_sheet_eV": {"HSE06": 1.32, "r²SCAN+rVV10": 1.52, "rev-vdW-DF2": 1.71}, "charge_with_the_Fermi_level_at_mid_gap": {"HSE06": "+1", "screened hybrid": "+1", "r²SCAN+rVV10": "+1", "rev-vdW-DF2": "+1"}, "charges_stable_within_the_gap": {"HSE06": [1, 0], "screened hybrid": [1, 0, -1]}, "charge_transition_levels": [{"transition": "(+1/0)", "caution": "Some of these results are doubtful; see the notes after them.", "from_the_vacuum_eV": {"HSE06": -4.54, "screened hybrid": -4.5, "r²SCAN+rVV10": -4.55, "rev-vdW-DF2": -5.04, "r²SCAN+rVV10 with spin–orbit coupling": -4.54}, "above_the_valence_band_eV": {"HSE06": 1.89, "screened hybrid": 2.45, "r²SCAN+rVV10": 1.72, "rev-vdW-DF2": 1.12, "r²SCAN+rVV10 with spin–orbit coupling": 1.7}, "below_the_conduction_band_eV": {"HSE06": 0.37, "screened hybrid": 0.73, "r²SCAN+rVV10": 0.35, "rev-vdW-DF2": 0.35, "r²SCAN+rVV10 with spin–orbit coupling": 0.35}, "notes_on_the_results": {"caution": ["A carrier spreads over the cell, so this is a shallow, band-like level whose depth is mostly set by the cell's size, above all in the screened hybrid. In r²SCAN+rVV10 it moves by +0.32 eV from Γ to the zone's boundary."]}}, {"transition": "(0/-1)", "caution": "Some of these results are doubtful; see the notes after them.", "from_the_vacuum_eV": {"HSE06": -3.67, "screened hybrid": -3.78, "r²SCAN+rVV10": -3.72, "r²SCAN+rVV10 with spin–orbit coupling": -3.73}, "above_the_valence_band_eV": {"HSE06": 2.76, "screened hybrid": 3.16, "r²SCAN+rVV10": 2.54, "r²SCAN+rVV10 with spin–orbit coupling": 2.51}, "below_the_conduction_band_eV": {"HSE06": -0.5, "screened hybrid": 0.01, "r²SCAN+rVV10": -0.47, "r²SCAN+rVV10 with spin–orbit coupling": -0.47}, "notes_on_the_results": {"caution": ["A carrier spreads over the cell at one of the two charges, so this value depends on the cell's size. In r²SCAN+rVV10 it moves by -0.29 eV from Γ to the zone's boundary. At the charge -1 the carrier is lower when spread over the cell in HSE06, where a higher state that holds it is counted."]}}], "agreement_of_the_methods": "HSE06, r²SCAN+rVV10 and rev-vdW-DF2 agree on the sign of the formation energy from the elements, and span 0.43 eV, or 61% of the largest. HSE06, screened hybrid, r²SCAN+rVV10 and rev-vdW-DF2 agree on its charge at mid-gap. From the vacuum, the 4 functionals' (+1/0) levels span 0.54 eV, or 24% of HSE06's gap. From the vacuum, the 3 functionals' (0/-1) levels span 0.11 eV, or 5% of HSE06's gap.", "states": [{"charge": 1, "method": "HSE06", "net_spin_μB": 0, "structure": "One Na lies 1.84 Å beyond the sheet's outer plane of atoms, in a hollow, with 3 Se at 2.96 Å.", "Bader_charges_e": ["Na +0.90"], "one_electron_levels_in_the_gap_eV": {"HSE06": [], "r²SCAN+rVV10 with spin–orbit coupling": []}, "charge_correction_eV": 0.8, "nearest_atoms": ["Na 0.00 0.00 4.42", "Se -0.01 -2.29 2.55", "Se 1.98 1.16 2.55", "Se -2.01 1.16 2.56", "In 2.05 -1.18 1.27", "In -2.07 -1.17 1.27", "In -0.01 2.39 1.28"], "next_states_found": [{"higher_by_eV": {"HSE06": 0.05}, "net_spin_μB": 0, "structure": "One Na lies 1.95 Å beyond the sheet's outer plane of atoms, in line with a site of In along the normal, with 3 Se at 3.01 Å and 1 In at 3.39 Å."}]}, {"charge": 0, "method": "HSE06", "net_spin_μB": 1, "structure": "One Na lies 1.78 Å beyond the sheet's outer plane of atoms, in a hollow, with 3 Se at 2.93 Å.", "Bader_charges_e": ["Na +0.88"], "electrons_spread_over_the_cell": 1, "one_electron_levels_in_the_gap_eV": {"HSE06": [], "r²SCAN+rVV10 with spin–orbit coupling": []}, "nearest_atoms": ["Na 0.00 0.00 4.35", "Se 2.00 1.15 2.55", "Se -2.00 1.15 2.55", "Se 0.00 -2.31 2.55", "In 0.00 2.38 1.27", "In 2.06 -1.19 1.27", "In -2.06 -1.19 1.27"], "next_states_found": [{"higher_by_eV": {"HSE06": 0.05}, "net_spin_μB": 1, "structure": "One Na lies 1.89 Å beyond the sheet's outer plane of atoms, in line with a site of In along the normal, with 3 Se at 2.97 Å and 1 In at 3.34 Å."}]}, {"charge": -1, "method": "HSE06", "net_spin_μB": 0, "structure": "One Na lies 1.83 Å beyond the sheet's outer plane of atoms, in a hollow, with 3 Se at 2.79, 2.83 and 2.94 Å and 1 In at 3.59 Å. Of the host's atoms, these have drawn together: In–In from 4.04 to 2.92 Å. Of the host's atoms, these have drawn apart: In–Se from 2.65 to 3.27 Å and In–Se from 2.65 to 3.59 Å. The sheet bends by 0.2 Å across the cell.", "Bader_charges_e": ["Na +0.86"], "one_electron_levels_in_the_gap_eV": {"HSE06": ["0.04: filled, 66% on Se, 34% on In", "0.13: filled, 64% on Se, 35% on In", "1.39: filled, 56% on In, 43% on Se"], "r²SCAN+rVV10 with spin–orbit coupling": ["0.02 (×2): filled", "0.13 (×2): filled", "1.40 (×2): filled"]}, "charge_correction_eV": 0.59, "nearest_atoms": ["Na 0.00 0.00 4.59", "Se -0.25 -2.57 3.53", "Se 1.96 0.36 2.58", "Se -2.13 0.57 2.63", "In 0.01 1.60 1.37", "In -1.98 -1.95 1.71"], "next_states_found": [{"higher_by_eV": {"HSE06": 0.03}, "net_spin_μB": 0, "structure": "One In lies 0.64 Å inwards and 1.34 Å sideways from a site of In, with 3 In at 2.81 and 3.19 (×2) Å, 2 Se at 2.87 Å and 1 Na at 3.54 Å. From it, that site's other neighbours are 1 Se at 4.41 Å. One Na lies 1.36 Å beyond the sheet's outer plane of atoms, in line with a site of In along the normal, with 3 Se at 2.76 and 2.85 (×2) Å and 1 In at 3.54 Å."}]}], "lowest_neutral_shapes_of_the_search": [{"method": "r²SCAN+rVV10, roughly, in the small cell", "above_the_lowest_eV": 0.0, "net_spin_μB": 1, "structure": "One Na lies 1.70 Å beyond the sheet's outer plane of atoms, in a hollow, with 3 Se at 2.88 and 2.90 (×2) Å."}, {"method": "r²SCAN+rVV10, roughly, in the small cell", "above_the_lowest_eV": 0.06, "net_spin_μB": 1, "structure": "One Na lies 1.78 Å beyond the sheet's outer plane of atoms, in a hollow, with 3 Se at 2.88 (×2) and 2.90 Å."}, {"method": "r²SCAN+rVV10, roughly, in the small cell", "above_the_lowest_eV": 0.1, "net_spin_μB": 1, "structure": "One Na lies 1.82 Å beyond the sheet's outer plane of atoms, in line with a site of In along the normal, with 3 Se at 2.90, 2.93 and 2.95 Å and 1 In at 3.30 Å."}, {"method": "r²SCAN+rVV10, roughly, in the small cell", "above_the_lowest_eV": 0.16, "net_spin_μB": 1, "structure": "One Na lies 1.85 Å beyond the sheet's outer plane of atoms, in line with a site of In along the normal, with 3 Se at 2.92 (×2) and 2.93 Å and 1 In at 3.31 Å."}], "run_times": ["r²SCAN+rVV10 single point in our DFT code (36 atoms): 12 s on 4 vCPUs (AMD EPYC).", "r²SCAN+rVV10 rough relaxations of the search, up to eight in turn, in our DFT code, 18 runs (37 atoms): 56 to 9,384 s each on 4 vCPUs (AMD EPYC, Intel Xeon).", "relaxations with a learned potential, and not DFT (37 atoms): 11 s on one shared H100.", "relaxations with the learned potential PET-MAD, and not DFT (37 atoms): 47 s on 16 vCPUs (Intel Xeon).", "r²SCAN+rVV10 single point in our DFT code, 5 runs (144 to 145 atoms): 79 to 185 s each on 16 vCPUs (AMD EPYC, Intel Xeon).", "r²SCAN+rVV10 relaxation in our DFT code, 10 runs (145 atoms): 195 to 3,089 s each on 16 vCPUs (AMD EPYC, Intel Xeon).", "r²SCAN+rVV10 relaxation in our DFT code, in which at least one calculation stopped for want of memory, 2 runs (145 atoms): 205 to 282 s each on 16 vCPUs (AMD EPYC).", "r²SCAN+rVV10 relaxation in our DFT code, 2 runs (145 atoms): 16 to 18 s each on one H200.", "HSE06 single point in our DFT code (144 atoms): 15 s on one H200.", "HSE06 relaxation in our DFT code, 11 runs (145 atoms): 294 to 3,721 s each on 16 vCPUs (AMD EPYC, AMD EPYC 9755, Intel Xeon).", "HSE06 search for a lower electronic state in our DFT code, 6 runs (145 atoms): 49 to 88 s each on one H100.", "r²SCAN+rVV10 search for a lower electronic state in our DFT code, 5 runs (145 atoms): 314 to 905 s each on 16 vCPUs (AMD EPYC, AMD EPYC 9R45, Intel Xeon, Intel Xeon 6975P-C).", "screened hybrid single point in our DFT code (144 atoms): 53 s on one H200.", "screened hybrid single point with a search for a lower electronic state in our DFT code, 3 runs (145 atoms): 79 to 167 s each on one H100.", "rev-vdW-DF2 single point in our DFT code (144 atoms): 48 s on 16 vCPUs (AMD EPYC).", "rev-vdW-DF2 relaxation with a search for a lower electronic state in our DFT code, 3 runs (145 atoms): 153 to 539 s each on 16 vCPUs (AMD EPYC, Intel Xeon).", "r²SCAN+rVV10 spin–orbit single point in our DFT code (144 atoms): 18 s on one H200.", "r²SCAN+rVV10 spin–orbit single point with a search for a lower electronic state in our DFT code, 3 runs (145 atoms): 21 to 58 s each on one H100.", "r²SCAN+rVV10 search for a lower electronic state in our DFT code, in which at least one calculation stopped for want of memory (145 atoms): 396 s on 16 vCPUs (Intel Xeon).", "r²SCAN+rVV10 search for a lower electronic state in our DFT code (145 atoms): 18 s on one H100."]}